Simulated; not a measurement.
{"formula": "Si2ON2", "space_group": "Cmc2_1", "property": "spin–orbit splittings at the band edges", "method": {"name": "r²SCAN with spin–orbit coupling", "program": "dft", "known_error": "In our tests on 11 semiconductors with no atom heavier than tellurium, r²SCAN's split-off energies were typically 5% under the measured ones (in Carrier and Wei, arXiv:cond-mat/0403409), while its gaps are usually too narrow, and its spin splittings have had only one test against measurement (Sakano et al., arXiv:1205.3005)."}, "notes": ["The bands, and so the gap, were made self-consistent with spin–orbit coupling, with no atom moved.", "The remaining notes are on the crystal's structure and ground state.", "The gap in r²SCAN is typically 20 to 30% too narrow, by our tests."], "values": {"r²SCAN_gap_without_the_coupling_eV": 5.61, "r²SCAN_gap_with_the_coupling_eV": 5.61, "valence_top_at": "Γ", "conduction_bottom_at": "Γ", "valence_spin_splitting_meV": 0, "valence_spin_splitting_coefficient_α_eV_Å": "under 0.05", "conduction_spin_splitting_meV": 0, "conduction_spin_splitting_coefficient_α_eV_Å": "under 0.05"}, "structure": {"cell": {"a": 8.885, "b": 5.502, "c": 4.856}, "sites": [["Si", "8b", 0.1768, 0.1506, 0], ["O", "4a", 0, 0.2108, 0.0513], ["N", "8b", 0.2183, 0.1241, 0.6552]], "relaxed_in": "r²SCAN", "starting_structure": "a measured one from the Crystallography Open Database"}, "ground_state": {"method": "r²SCAN", "program": "dft", "energy_above_hull_meV_per_atom": 0, "magnetic_order": "none"}, "notes_on_the_results": {"notes": ["Without the coupling, neither edge is a threefold level that lies clear of the other bands, so no split-off energy is given.", "Spins at the valence edge: the band's two branches lie within 1 meV of each other. Near Γ they have no splitting that is linear in k, or one with a coefficient under 0.05 eV Å.", "Spins at the conduction edge: the band's two branches lie within 1 meV of each other. Near Γ they have no splitting that is linear in k, or one with a coefficient under 0.05 eV Å."]}, "run_times": {"this_property": ["r²SCAN+SOC single point with band energies (10 atoms, 72 k-points, with a search for the band edges): 50 s on 16 vCPUs (AMD EPYC)."]}}